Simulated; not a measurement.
{"formula": "CsZnI3", "space_group": "Cmc2_1", "property": "relaxed structure and formation energy", "method": {"name": "r²SCAN+rVV10", "program": "our DFT code"}, "notes": ["The values with spin–orbit coupling rest on a further run, with no atom moved. All the others leave it out. In our tests on six compounds, our DFT code and VASP differed by 0.01 eV per atom on average in the coupling's effect on the formation energy.", "The hull is built from a list of measured and predicted phases of these elements, in the same method. Most of those were relaxed by a learned potential and then loosely by DFT, which in a few left the potential's cell as it was.", "A label such as I1 counts that element's sites, in the structure's order.", "The formation energy is relative to bcc Cs, hcp Zn and solid I₂.", "The gap of a halide in r²SCAN+rVV10 is typically 25 to 35% too narrow, by our tests.", "With spin–orbit coupling a gap in r²SCAN+rVV10 is usually too narrow, so it needn't be nearer the real one than the gap without."], "caution": "Some of these results are doubtful; see the notes after them.", "structure": {"cell": {"a": 8.385, "b": 14.44, "c": 6.89}, "sites": [["Cs", "4a", 0, 0.1269, 0], ["Zn", "4a", 0, 0.4275, 0.1219], ["I", "4a", 0, 0.3991, 0.5048], ["I", "8b", 0.2342, 0.1429, 0.5052]], "relaxed_in": "r²SCAN+rVV10", "before_relaxation": {"source": "a calculated one from the Alexandria database", "space_group": "Cmc2_1", "cell": {"a": 8.417, "b": 16.684, "c": 7.112}, "sites": [["Cs", "4a", 0, 0.152, 0], ["Zn", "4a", 0, 0.425, 0.1057], ["I", "4a", 0, 0.423, 0.4882], ["I", "8b", 0.2391, 0.1481, 0.5081]]}}, "values": {"formation_energy_eV_per_atom": -1.153, "energy_above_hull_meV_per_atom": 2, "cohesive_energy_eV_per_atom": 2.52, "band_gap_eV": 3.51, "gap_is_direct": true, "least_direct_gap_eV": 3.51, "density_g_per_cm3": 4.61, "volume_Å3_per_atom": 41.71, "magnetic_order": "none", "formation_energy_with_spin_orbit_eV_per_atom": -1.138, "band_gap_with_spin_orbit_eV": 3.23, "least_direct_gap_with_spin_orbit_eV": 3.23, "dimensions_of_bonding": 3, "is_polar": true, "nearest_neighbours_Å": {"Zn–I": 2.58, "Cs–I": 3.94}, "neighbours": {"Cs": "10 I at 3.94 to 4.36 Å [2 more I at 5.20 to 5.25 Å]", "Zn": "4 I (2 at 2.58, 1 at 2.63 and 1 at 2.67 Å) [ZnI₄ tetrahedron, angles 104 to 120°]", "I1": "2 Zn at 2.63 and 2.67 Å (99° apart) and 2 Cs at 4.21 Å", "I2": "1 Zn at 2.58 Å and 4 Cs (1 at 3.94, 2 at 4.00 and 1 at 4.36 Å)"}, "lowest_mixture_of_other_formulas": [{"formula": "Cs2ZnI4", "space_group": "P2_1/m", "share_of_atoms": 0.7, "formation_energy_eV_per_atom": -1.361, "structure_is_by_analogy": true}, {"formula": "ZnI2", "space_group": "I4_1/acd", "share_of_atoms": 0.3, "formation_energy_eV_per_atom": -0.673, "structure_is_from": "the Materials Project"}], "energy_above_that_mixture_meV_per_atom": 2}, "notes_on_the_results": {"notes": ["DFT reaches this structure both by itself and after a learned potential has taken the relaxation's first steps. No distortion of lower symmetry was looked for, except any that an order of spins or orbitals brings, so the crystal may be unstable against one.", "Through its 4 I, Zn shares corners with 2 Zn (Zn–I–Zn 99°). That count leaves out Cs.", "Learned potentials relaxed some other structures of this formula and put them higher, and DFT didn't calculate them, so one may still be lower.", "No moments survive from a start with parallel spins.", "The band gap is direct, at Γ."], "on_the_method": {"known_error": "On compounds with a large volume per atom in our tests, it missed measured formation enthalpies by 0.06 eV per atom and volumes by 1.7% on average. Its competing phases and elements may have used any of our builds. Put on one zero, their energies agreed within 0.13 meV per atom in nine of ten, but about one magnetic run in fifty ended in another state."}}, "run_times": {"relaxation_and_ground_state": ["The learned potential PET-MAD, first guess at the structure, which DFT may not use (10 atoms): 10 s on 4 vCPUs (Intel Xeon).", "Our DFT code, r²SCAN+rVV10 single point, 3 runs (10 atoms): from 16 s (16 k-points) to 42 s (24 k-points, spin-polarised) on 4 vCPUs (Intel Xeon), summing to 98 s.", "Our DFT code, r²SCAN+rVV10 relaxation, 3 runs (10 atoms): from 20 s (16 k-points, 2 steps) to 73 s (24 k-points, 8 steps) on 4 vCPUs (Intel Xeon), summing to 2.3 min.", "Our DFT code, r²SCAN+rVV10 relaxation (10 atoms, 90 k-points, 2 steps): 16 s on 16 vCPUs (Intel Xeon).", "Our DFT code, r²SCAN+rVV10 single point with band energies (10 atoms, 24 k-points, bands at 50 k-points): 18 s on 16 vCPUs (Intel Xeon).", "Our DFT code, r²SCAN+rVV10 single point with band energies (10 atoms, 24 k-points, bands at 4 k-points): 22 s on 4 vCPUs (Intel Xeon).", "Our DFT code, r²SCAN+rVV10+SOC single point with band energies, 2 runs (10 atoms, 16 k-points): 17 s (with a search for the band edges over many further k-points) and 26 s (bands at 9 k-points) on 16 vCPUs (Intel Xeon).", "Together these used 38 vCPU-minutes."]}}